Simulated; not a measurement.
{"formula": "Ba2CuTeO6", "space_group": "P-1", "property": "relaxed structure and ground state", "method": {"name": "r²SCAN+D3", "program": "dft", "in_general": "The crystal is relaxed with density functional theory in a plane-wave PAW code, using r²SCAN+D3, with spin. That is r²SCAN, a meta-GGA functional, with the D3(BJ) correction for dispersion forces. DFT starts from a learned potential's guess (PET-MAD or PET-OMat) where that lies near the starting structure, and from the starting structure too where the guess goes far. A few collinear magnetic orders are tried wherever a moment survives, and the relaxation keeps the starting symmetry unless such an order lowers it. All this is at 0 K, for perfectly ordered crystals, without zero-point energy, spin–orbit coupling or a Hubbard U. D3 adds an attraction between pairs of atoms, whose strength goes by their elements and their numbers of neighbours. It is used with Becke–Johnson damping and without its three-body term. D4 has one, but its pair terms differ too, since they depend on charges and have other fitted numbers. In the binding between layers, chains or molecules, that difference outweighed the triples in about half of 38 crystals that we compared. For some elements the pairs' strength can change abruptly with the number of neighbours, which put steps of up to 75 meV per atom in the energies of their measured crystals as we scaled the cells. Such steps turned up with Cr, Mn, Fe, Co, Ni, Ge, Mo, Tc, Ru, Pd, In, Sn, W, Re, Tl and Pb, though seldom with some of them."}, "values": {"volume_Å3_per_atom": 14.03, "density_g_per_cm3": 6.65, "formation_energy_eV_per_atom": -2.052, "band_gap_eV": 1.09, "least_direct_gap_eV": 1.16, "magnetic_order": "antiferromagnetic", "net_spin_moment_μB_per_formula_unit": 0.0, "largest_atomic_spin_moment_μB": 0.65}, "structure": {"cell": {"a": 5.702, "b": 5.845, "c": 10.093, "alpha": 74.26, "beta": 88.86, "gamma": 61.01}, "sites": [["Ba", "2i", 0.1275, 0.7388, 0.3772], ["Ba", "2i", 0.293, 0.433, 0.8514], ["Cu", "2i", 0.3956, 0.1856, 0.2152], ["Te", "1a", 0, 0, 0], ["Te", "1f", 0.5, 0, 0.5], ["O", "2i", 0.1595, 0.6346, 0.1234], ["O", "2i", 0.1636, 0.0935, 0.128], ["O", "2i", 0.1641, 0.2034, 0.3757], ["O", "2i", 0.3251, 0.8895, 0.9082], ["O", "2i", 0.3716, 0.2747, 0.5948], ["O", "2i", 0.3798, 0.7938, 0.6409]], "relaxed_in": "r²SCAN+D3", "starting_structure": "a calculated one from the Open Quantum Materials Database", "before_relaxation": {"space_group": "C2/m", "cell": {"a": 10.242, "b": 5.714, "c": 10.159, "beta": 108.12}, "sites": [["Ba", "4i", 0.1287, 0, 0.3735], ["Ba", "4i", 0.2848, 0, 0.8555], ["Cu", "4i", 0.4066, 0, 0.2169], ["Te", "2a", 0, 0, 0], ["Te", "2d", 0, 0.5, 0.5], ["O", "4i", 0.1859, 0, 0.1251], ["O", "4i", 0.3626, 0, 0.5949], ["O", "8j", 0.0502, 0.2431, 0.8876], ["O", "8j", 0.1046, 0.2678, 0.6326]]}}, "notes_on_the_results": {"notes": ["Relaxed Ba₂CuTeO₆: space group P-1, 20 atoms in the primitive cell, 14.03 Å³ per atom, 6.65 g/cm³", "The crystal began in space group C2/m with 20 atoms in the primitive cell, and lost some of that symmetry.", "Neighbours: Ba1 and Ba2 have 12 O at 2.71 to 3.34 Å. Cu has 6 O (5 at 1.95 to 2.21 and 1 at 2.55 Å) [CuO₆ octahedron, uneven bonds, angles 71 to 99°]. Te1 and Te2 have 6 O at 1.91 to 1.95 Å [TeO₆ octahedron, angles 85 to 95°]. O1, O3 and O6 have 1 Te at 1.91 to 1.94 Å, 1 Cu at 2.02 to 2.21 Å (Te–O–Cu 87 to 164°) and 4 Ba at 2.77 to 3.21 Å. O2 and O4 have 1 Te at 1.94 to 1.95 Å, 1 Cu at 1.95 Å (Te–O–Cu 163 to 170°) and 4 Ba at 2.79 to 3.34 Å. O5 has 1 Te at 1.92 Å, 1 Cu at 2.55 Å and 4 Ba at 2.71 to 2.94 Å. The shortest Cu–Te distance is 2.75 Å, Ba–Cu 3.40 Å, Ba–Te 3.50 Å and Ba–Ba 3.87 Å.", "DFT ends in this structure both from the starting structure and from a learned potential's guess.", "Formation energy: −2.052 eV per atom, from bcc Ba (space group Im-3m), fcc Cu (space group Fm-3m), trigonal Te (space group P3_121) and O₂ molecules.", "Magnetism: antiferromagnetic, with no net moment. Spins are opposed in all of the Cu–Cu pairs at 5.24 Å and in all at 5.36 Å. The spins form (−1 1 2) layers 1.2 to 1.5 Å apart, two up and two down. The moments within atomic spheres, whose radii are about 0.4 of each atom's shortest bond and so grow with it, are Cu ±0.65, O2 ±0.03, O4 ±0.03, O3 ±0.09, O6 ±0.09 μB.", "This is the lowest state found from 13 collinear starts. On the structure to which parallel spins first relaxed, rougher runs with fewer k-points give the states these energies in meV per Cu, by the share of Cu–Cu pairs that are opposed: this order (all at 5.29 Å, half at 5.36 Å and all at 5.46 Å), −10.4; all at 5.29 Å, half at 5.36 Å and none at 5.46 Å, −6.5; none at 5.29 Å, half at 5.36 Å and all at 5.46 Å, −6.2; none at 5.29 Å, none at 5.36 Å and all at 5.46 Å, −4.0; parallel, 0. With each relaxed and with the full k-points, this state lies 8.0 meV per Cu below parallel spins. The list leaves out further states, from −3.3 up.", "Parallel spins gain 11.9 meV per Cu by a distortion that changes the crystal's symmetry, to which an opposed order led, and the comparison allows for that.", "Band gap (r²SCAN+D3): 1.09 eV, indirect. The least direct gap is 1.16 eV. That is in the zone of the magnetic cell, which is twice as large as the crystal's primitive cell and folds its bands."]}, "run_times": {"this_calculation": ["r²SCAN+D3 single point, 3 runs (20 atoms): from 11 s (64 k-points, light settings) to 22 s (32 k-points, spin-polarised) on 4 vCPUs (AMD EPYC), summing to 50 s.", "r²SCAN+D3 single point, 24 runs (spin-polarised): from 6 s (20 atoms, 72 k-points, light settings) to 40 s (40 atoms, 36 k-points, light settings) on 16 vCPUs, summing to 8.0 min.", "r²SCAN+D3 relaxation, 4 runs (spin-polarised): from 10 s (20 atoms, 32 k-points, 6 steps) to 1.7 min (40 atoms, 96 k-points, 9 steps) on 16 vCPUs, summing to 4.8 min.", "r²SCAN+D3 single point with band energies, 2 runs (40 atoms, 96 k-points, spin-polarised): 64 s (bands at 38 k-points) and 2.9 min (bands at 98 k-points) on 16 vCPUs (AMD EPYC).", "s-dftd3, D3 dispersion energies at several volumes (40 atoms): 2 s on 4 vCPUs (Intel Xeon).", "Together these used 4.5 vCPU-hours."]}}